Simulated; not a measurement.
{"formula": "RbYFeBr6", "space_group": "C2", "property": "band gap", "method": {"name": "HSE06, without phonons or spin–orbit coupling", "program": "dft", "known_error": "In our tests on 44 magnetic insulators of 3d metals, HSE06 missed the measured gap, mostly an edge of absorption, by 0.7 eV on average, and was usually too wide."}, "notes": ["Whether the gap is direct is judged in the zone of the magnetic cell, which is twice as large as the crystal's primitive cell and folds its bands.", "Excitations within a partly filled d shell can absorb light far below this gap.", "The remaining notes are on the crystal's structure and ground state.", "The crystal's structure is within 0.1 Å of space group P312.", "r²SCAN+U+rVV10 can choose the wrong magnetic order, or give one to a crystal that really has none.", "With a U, an order of the d orbitals can distort a crystal far more than it really does."], "caution": "The crystal's structure or ground state is in some doubt; see the notes after the results.", "values": {"band_gap_eV": 3.83, "gap_type": "direct", "least_direct_gap_eV": 3.83, "sizes_of_the_largest_moments_within_atomic_spheres_μB": {"Fe": 3.65}}, "structure": {"cell": {"a": 7.044, "b": 12.151, "c": 7.396, "beta": 90.39}, "sites": [["Rb", "2a", 0, 0, 0], ["Y", "2b", 0, 0.3316, 0.5], ["Fe", "2b", 0, 0.6673, 0.5], ["Br", "4c", 0.1297, 0.508, 0.7105], ["Br", "4c", 0.173, 0.8123, 0.7097], ["Br", "4c", 0.1971, 0.1828, 0.716]], "relaxed_in": "r²SCAN+U+rVV10 (U = 2.5 eV on Fe)", "starting_structure": "a calculated one from the Alexandria database"}, "ground_state": {"method": "r²SCAN+U+rVV10", "program": "dft", "energy_above_hull_meV_per_atom": 36, "band_gap_eV": 3.18, "magnetic_order": "antiferromagnetic", "kind_of_order_is_decided_in_this_method": false}, "notes_on_the_results": {"notes": ["The remaining notes are on the crystal's structure and ground state.", "The crystal's relaxation began in space group P312 with 9 atoms in the primitive cell, and didn't keep that symmetry.", "The magnetic order is undecided, since the lowest states are too close to rank with confidence. The spins lie 7.0 Å or more apart and hardly couple, so they would be paramagnetic at all but the lowest temperatures.", "The gap depends on the order: in r²SCAN+U+rVV10 and on the same k-points, another state, with a net moment of 4.0 μB per formula unit, has a gap that is 0.08 eV narrower."]}, "run_times": {"this_property": ["HSE06 single point with band energies (18 atoms, 8 k-points, bands at 6 k-points, spin-polarised): 4.4 min on 16 vCPUs (Intel Xeon)."]}}